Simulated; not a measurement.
{"formula": "Zr4SnTe5", "space_group": "C2/m", "property": "relaxed structure and formation energy", "method": {"name": "r²SCAN+rVV10", "program": "dft"}, "notes": ["A learned potential took the relaxation's first steps, and DFT finished it. No distortion of lower symmetry was looked for, except any that an order of spins or orbitals brings, so the crystal may be unstable against one.", "The values with spin–orbit coupling rest on a further run, with no atom moved. All the others leave it out.", "The hull is built from a list of measured and predicted phases of these elements, in the same method. Most of those were relaxed by a learned potential and then loosely by DFT, which in a few left the potential's cell as it was.", "In our tests the cohesive energies of 22 transition metals missed by 0.4 eV per atom on average, and a compound carries its elements' errors in proportion.", "The states at the Fermi level are averaged over about 0.1 eV.", "A label such as Zr1 counts that element's sites, in the structure's order.", "The formation energy is relative to ω-Zr (lower in r²SCAN+rVV10 than its usual form), grey Sn and trigonal Te.", "Our list of phases has no other structure of this formula, so none was compared."], "structure": {"cell": {"a": 17.654, "b": 4.024, "c": 8.269, "beta": 101.68}, "sites": [["Zr", "4i", 0.1663, 0, 0.076], ["Zr", "4i", 0.497, 0, 0.7549], ["Sn", "2a", 0, 0, 0], ["Te", "2c", 0, 0, 0.5], ["Te", "4i", 0.3325, 0, 0.1856], ["Te", "4i", 0.3315, 0, 0.668]], "relaxed_in": "r²SCAN+rVV10", "before_relaxation": {"source": "a calculated one from the Alexandria database", "space_group": "C2/m", "cell": {"a": 17.716, "b": 4.017, "c": 8.366, "beta": 101.08}, "sites": [["Zr", "4i", 0.1673, 0, 0.0728], ["Zr", "4i", 0.4969, 0, 0.7543], ["Sn", "2a", 0, 0, 0], ["Te", "2c", 0, 0, 0.5], ["Te", "4i", 0.3322, 0, 0.1889], ["Te", "4i", 0.3319, 0, 0.6709]]}}, "values": {"formation_energy_eV_per_atom": -0.903, "energy_above_hull_meV_per_atom": 99, "cohesive_energy_eV_per_atom": 4.89, "band_gap_eV": 0.0, "states_at_fermi_level_per_eV_per_atom": 0.43, "unenhanced_sommerfeld_coefficient_mJ_per_K2_per_mol_of_atoms": 1.01, "density_g_per_cm3": 6.47, "volume_Å3_per_atom": 28.76, "magnetic_order": "none", "formation_energy_with_spin_orbit_eV_per_atom": -0.899, "band_gap_with_spin_orbit_eV": 0.0, "states_at_fermi_level_with_spin_orbit_per_eV_per_atom": 0.44, "dimensions_of_bonding": 3, "is_polar": false, "nearest_neighbours_Å": {"Zr–Sn": 2.85, "Zr–Te": 2.86}, "neighbours": {"Zr1": "1 Sn at 2.87 Å and 5 Te (1 at 2.89, 2 at 2.91 and 2 at 2.96 Å)", "Zr2": "2 Sn at 2.85 Å and 4 Te (1 at 2.86, 2 at 2.92 and 1 at 2.95 Å) [ZrTe₄, with angles of 87, 89 and 175°]", "Sn": "6 Zr (4 at 2.85 and 2 at 2.87 Å) [octahedron]", "Te1": "4 Zr at 2.92 Å", "Te2": "4 Zr (1 at 2.89, 1 at 2.95 and 2 at 2.96 Å)", "Te3": "3 Zr (1 at 2.86 and 2 at 2.91 Å)"}, "shortest_distances_of_other_pairs_Å": {"Zr–Zr": 3.98}, "lowest_mixture_of_other_formulas": [{"formula": "Zr5Te8", "space_group": "C2/m", "share_of_atoms": 0.433, "formation_energy_eV_per_atom": -1.08, "structure_is_by_analogy": true}, {"formula": "ZrSnTe", "space_group": "P4/nmm", "share_of_atoms": 0.3, "formation_energy_eV_per_atom": -0.826, "structure_is_from": "the Materials Project"}, {"formula": "ZrTe", "space_group": "P-6m2", "share_of_atoms": 0.267, "formation_energy_eV_per_atom": -1.074, "structure_is_from": "the Materials Project"}], "energy_above_that_mixture_meV_per_atom": 99}, "notes_on_the_results": {"notes": ["Through its 5 Te, Zr1 shares edges with 4 Zr, and corners with 5 Zr (Zr–Te–Zr 87 to 172°). Through its 4 Te, Zr2 shares an edge with 1 Zr, and corners with 9 Zr (Zr–Te–Zr 87 to 180°). That count leaves out Sn.", "No lower state came from starting with parallel or opposed spins."], "on_the_method": {"known_error": "On compounds with a large volume per atom in our tests, it missed measured formation enthalpies by 0.06 eV per atom and volumes by 1.7% on average. Its competing phases and elements may have used any of our builds. Put on one zero, their energies agreed within 0.13 meV per atom in nine of ten, but about one magnetic run in fifty ended in another state."}}, "run_times": {"relaxation_and_ground_state": ["The learned potential PET-MAD, first guess at the structure, which DFT may not use (10 atoms): 14 s on 4 vCPUs (AMD EPYC).", "r²SCAN+rVV10 single point (10 atoms, 36 k-points, spin-polarised): 22 s on 4 vCPUs (Intel Xeon).", "r²SCAN+rVV10 single point, 12 runs: from 7 s (10 atoms, 135 k-points, light settings) to 35 s (20 atoms, 72 k-points, spin-polarised, light settings) on 16 vCPUs, summing to 3.0 min.", "r²SCAN+rVV10 relaxation (10 atoms, 150 k-points, 5 steps): 29 s on 16 vCPUs (Intel Xeon).", "r²SCAN+rVV10 single point with band energies (10 atoms, 160 k-points, bands at 225 k-points): 25 s on 16 vCPUs (Intel Xeon).", "r²SCAN+rVV10 single point with density of states (10 atoms, 80 k-points, 640-point k-mesh for the density of states): 16 s on 16 vCPUs (Intel Xeon).", "r²SCAN+rVV10+SOC single point with density of states (10 atoms, 80 k-points, 640-point k-mesh for the density of states): 65 s on 16 vCPUs (Intel Xeon).", "Together these used 87 vCPU-minutes."]}}